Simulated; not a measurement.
{"formula": "La2Pt3Ga4Sn", "space_group": "P-4m2", "property": "Mössbauer parameters", "of": {"nucleus": "119Sn"}, "method": {"name": "r²SCAN", "program": "dft", "known_error": "In our tests its isomer shifts missed 27 measured ones by 0.12 mm/s on average, and its splittings were typically a quarter off, and too large for tin(II)."}, "notes": ["The parameters are for atoms at rest. Velocities are for the γ ray of 23.87 keV. The splitting has the sign of eQVzz, for the excited level's tabulated quadrupole moment Q of −132 mb (Stone, IAEA, INDC(NDS)-0833, 2021).", "The isomer shift is against CaSnO₃ or SnO₂, from the density at the nucleus by a straight line that is fitted to the measured shifts of 27 sites. How well it ranks similar crystals hasn't been tested.", "Spin–orbit coupling is left out, which can move the gradients at and beside Pt and Sn. In our tests it moved some heavy elements' by next to nothing, and Bi's in Bi₂Se₃ by over half."], "values": {"sites": {"Sn": {"isomer_shift_mm_per_s": 1.82, "quadrupole_splitting_mm_per_s": 1.26, "Vzz_1e21_V_per_m2": -15.2, "asymmetry": 0, "Vzz_axis": "along c"}}}, "structure": {"cell": {"a": 4.368, "c": 10.673}, "sites": [["La", "2g", 0, 0.5, 0.2617], ["Pt", "1a", 0, 0, 0], ["Pt", "2g", 0, 0.5, 0.622], ["Ga", "1c", 0.5, 0.5, 0.5], ["Ga", "1d", 0, 0, 0.5], ["Ga", "2g", 0, 0.5, 0.8518], ["Sn", "1b", 0.5, 0.5, 0]], "relaxed_in": "r²SCAN", "starting_structure": "a calculated one from the Alexandria database"}, "ground_state": {"method": "r²SCAN", "program": "dft", "energy_above_hull_meV_per_atom": 38, "magnetic_order": "none"}, "notes_on_the_results": {"notes": ["By Löwdin's projections, Sn's valence shell holds 1.20 s and 2.65 p electrons, of which the p orbital along the axis of Vzz holds 0.95 electrons, and the two across it 0.85 each on average. These counts move charge from anions to cations, so they compare only between sites with like neighbours, and to about 0.03 electron. In our tests an imbalance of under 0.2 electron followed the gradient poorly. In a few test crystals an s electron was worth about +3.6 mm/s of shift, and a p electron −0.4."]}, "run_times": {"this_property": ["r²SCAN single point with electric field gradients, 2 runs (10 atoms): 19 s (968 k-points) and 29 s (1,960 k-points) on 16 vCPUs (AMD EPYC).", "r²SCAN single point (10 atoms, 432 k-points): 45 s on 4 vCPUs (AMD EPYC).", "Together these used 16 vCPU-minutes."]}}